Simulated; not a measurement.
{"formula": "CrAs", "space_group": "Pnma", "property": "the elastic constants, and the bulk, shear and Young's moduli", "method": {"name": "small strains, starting from the crystal as relaxed in optB86b-vdW", "program": "VASP 6.6.1", "run_in": "optB86b-vdW", "as_run": ["VASP strained the relaxed crystal, in optB86b-vdW."], "in_general": "The cell is strained slightly along each independent direction, its atoms are relaxed, and the elastic constants are read from the stresses, in the ground state's own method and magnetic order. The moduli are Hill's means for a dense polycrystal at 0 K. They say how a perfect crystal gives at first, and nothing of when it yields or breaks. Our DFT code, VASP or ABINIT gives the forces and stresses, and our own scripts fit the constants to them. Outside our DFT code they also relax the atoms, and they correct VASP's stress for its cutoff."}, "notes": ["VASP strained the relaxed crystal, in optB86b-vdW."], "values": {"bulk_modulus_in_GPa": 95, "shear_modulus_in_GPa": 74, "Young's_modulus_in_GPa": 176}, "structure": {"cell": {"a": 5.509, "b": 3.598, "c": 6.08}, "sites": [["Cr", "4c", 0.0114, 0.25, 0.1978], ["As", "4c", 0.1956, 0.25, 0.5827]], "relaxed_in": "optB86b-vdW", "starting_structure": "a measured one from the Crystallography Open Database"}, "notes_on_the_results": {"notes": ["Elastic constants in GPa (atoms relaxed under strains of about 2%, x along a and y in the plane of a and b): C₁₁ = 184, C₁₂ = 68.5, C₁₃ = 63.4, C₂₂ = 153, C₂₃ = 48.5, C₃₃ = 164, C₄₄ = 53.5, C₅₅ = 118, C₆₆ = 121.", "A polycrystal, by Hill's mean: bulk modulus 95.0 GPa, shear modulus 74.0 GPa, Young's modulus 176 GPa, Poisson's ratio 0.19."]}, "run_times": {"this_calculation": ["The learned potential PET-OMat, finite-difference Hessian to precondition DFT's relaxation, 7 runs (8 atoms): 8 s each on 4 vCPUs (Intel Xeon), summing to 56 s.", "VASP, optB86b-vdW relaxation in a fixed cell for the elastic constants, 7 runs (8 atoms, 2,508 k-points, spin-polarised): from 33 min (2 steps) to 3.3 h (4 steps) on 16 vCPUs, summing to 16 h.", "Together these used 255 vCPU-hours."]}}